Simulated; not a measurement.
{"formula": "Sr2Ag4SnBi3", "space_group": "P-4m2", "property": "plasma frequency and Fermi velocity", "method": {"name": "r²SCAN+rVV10", "program": "The DFT code and BoltzTraP2 26.3.1", "known_error": "In our tests on 28 metals, its plasma frequencies missed the measured ones by 13% in the median and were mostly too high, most of all in the magnets Fe and FeSn, at 1.7 and 2.6 times the measured."}, "notes": ["BoltzTraP2 interpolated the bands from 9251 irreducible k-points. The sums over the Fermi surface are at 300 K, without spin–orbit coupling. The plasma frequency is Drude's, unscreened. All electrons are taken to have one mean free path λ, which isn't calculated. Correlations that make electrons heavier are left out."], "values": {"plasma_frequency_eV": 3.56, "rms_fermi_velocity_1e5_m_per_s": 6.73, "resistivity_times_mean_free_path_1e-16_ohm_m2": 28.3, "lowest_plasma_frequency_eV": 1.72, "highest_plasma_frequency_eV": 4.18, "resistivity_times_mean_free_path_along_best_axis_1e-16_ohm_m2": 21.2, "resistivity_times_mean_free_path_along_worst_axis_1e-16_ohm_m2": 86.3}, "structure": {"cell": {"a": 4.687, "c": 12.326}, "sites": [["Sr", "2g", 0, 0.5, 0.2423], ["Ag", "1a", 0, 0, 0], ["Ag", "1b", 0.5, 0.5, 0], ["Ag", "2g", 0, 0.5, 0.6382], ["Sn", "1c", 0.5, 0.5, 0.5], ["Bi", "1d", 0, 0, 0.5], ["Bi", "2g", 0, 0.5, 0.8622]], "relaxed_in": "r²SCAN+rVV10", "starting_structure": "a calculated one from the Alexandria database"}, "ground_state": {"method": "r²SCAN+rVV10", "program": "dft", "energy_above_hull_meV_per_atom": 58, "magnetic_order": "none"}, "notes_on_the_results": {"notes": ["The plasma frequency is 4.18 eV in the ab plane and 1.72 along c, with a root mean square of 3.56. On their own k-mesh, these sums have 0.29 states per eV and atom at the Fermi level.", "The resistivity times λ is 21.2 × 10⁻¹⁶ Ω m² in the ab plane and 86.3 along c, with a harmonic mean of 28.3.", "The remaining notes are on the crystal's structure and ground state.", "Spin–orbit coupling takes the ground state's density of states at the Fermi level from 0.28 to 0.22 per eV per atom."]}, "run_times": {"this_property": ["r²SCAN+rVV10 single point with band energies, 22 runs (10 atoms, 196 k-points): from 10 s (bands at 40 k-points) to 79 s (bands at 1,245 k-points) on 16 vCPUs (AMD EPYC), summing to 19 min.", "BoltzTraP2, band interpolation and Boltzmann transport, 5 runs (10 atoms, 5 bands): from 3 s (40 irreducible k-points) to 13 s (1,245 irreducible k-points) on 4 vCPUs (AMD EPYC), summing to 32 s.", "BoltzTraP2, band interpolation and Boltzmann transport, 2 runs (10 atoms, 5 bands): 66 s (3,360 irreducible k-points) and 9.0 min (9,251 irreducible k-points) on 32 vCPUs (AMD EPYC).", "Together these used 11 vCPU-hours."]}}